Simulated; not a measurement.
{"formula": "ReAlGe", "space_group": "I4mm", "property": "refractive index and optical absorption", "method": {"name": "r²SCAN with spin–orbit coupling, by independent particles, with the shift that would give HSE06's gap without the coupling, and without excitons, local fields or phonons", "program": "dft", "known_error": "In our tests it missed 15 measured gaps of compounds of Tl, Pb or Bi by 0.4 eV on average, mostly too low, and eight refractive indices were 4% too high."}, "notes": ["Each transition is smeared by 0.1 eV, which limits how well an onset is placed.", "The remaining notes are on the crystal's structure and ground state.", "In an intermetallic compound, boride, carbide or silicide of a transition metal, the gap in r²SCAN can be too wide as well as too narrow.", "With spin–orbit coupling a gap in r²SCAN is usually too narrow, so it needn't be nearer the real one than the gap without."], "caution": "Some of these results are doubtful; see the notes after them.", "values": {"refractive_index_at_long_wavelengths": 4.28, "electronic_permittivity": 18.3, "refractive_index_at_589_nm": 4.68, "refractive_index_at_589_nm_by_polarisation": {"across c": 4.39, "along c": 5.2}, "birefringence_at_long_wavelengths": 0.178, "birefringence_at_589_nm": 0.809, "abbe_number": null, "onset_of_direct_absorption_at_1_per_μm_eV": 0.91, "onset_above_band_gap_eV": 0.44, "onset_of_direct_absorption_at_10_per_μm_eV": 1.98, "direct_absorption_at_589_nm_per_μm": 11, "efficiency_of_an_ideal_solar_cell_0.5_μm_thick_by_direct_absorption_percent": 9.8}, "structure": {"cell": {"a": 3.24, "c": 8.127}, "sites": [["Re", "2a", 0, 0, 0], ["Al", "2a", 0, 0, 0.3321], ["Ge", "2a", 0, 0, 0.6585]], "relaxed_in": "r²SCAN", "starting_structure": "a calculated one from the Materials Project"}, "ground_state": {"method": "r²SCAN", "program": "dft", "energy_above_hull_meV_per_atom": 0, "magnetic_order": "none"}, "notes_on_the_results": {"notes": ["Every transition is moved up by 0.32 eV, which without the coupling would make the least direct gap 1.13 eV, as in HSE06. The coupling narrows r²SCAN's least direct gap by 0.31 eV, to 0.49 eV, which the shift makes 0.81 eV. It narrows r²SCAN's band gap by 0.12 eV, and the same change turns the 0.59 eV in HSE06 into 0.47 eV.", "Some polarisation reaches 1 per μm at 0.86 eV, and at 1.15 eV all of them do, a spread of 0.29 eV. By axis, it is first reached at 0.86 eV across c and 1.15 eV along c.", "Up to 8 eV, the mean ε₂, smoothed by 0.1 eV, has a peak of 26 at 4.4 eV.", "Light of 589 nm lies above the direct gap, so the index there is the real part of a complex one, which we haven't tested and which can change fast with the wavelength. The mean index rises by 0.3448 from 656 to 486 nm, for an Abbe number of 10.7, which doesn't count, since the crystal absorbs at or near those wavelengths.", "Sunlight (AM1.5G) offers 66.8 mA/cm² above the band gap of 0.47 eV, of which a film 500 nm thick on a mirror, with no reflection at its front, absorbs 50.5 by direct transitions. With only the radiative loss of a perfect absorber with that gap, a film's efficiency would be 9.8%.", "Without the coupling, by the same functional and shift, absorption would reach 1 per μm at 1.15 eV, which is 0.56 eV above its band gap of 0.59 eV; the spread between polarisations would be 0.54 eV; at 589 nm the absorption would be 11 per μm and the index 4.81; a film's efficiency would be 12.2%.", "The onsets share the error of HSE06's gap. In our tests on 27 semiconductors to which it gave under 1 eV, HSE06 missed the measured gap by 0.2 eV on average."]}, "run_times": {"this_property": ["r²SCAN single point (3 atoms, 200 k-points): 4 s on 4 vCPUs (AMD EPYC).", "HSE06 single point with band energies (3 atoms, 432 k-points, bands at 2 k-points): 10 s on 16 vCPUs (AMD EPYC).", "r²SCAN+SOC single point with band energies (3 atoms, 400 k-points, with a search for the band edges over many further k-points): 9 s on 4 vCPUs (AMD EPYC).", "r²SCAN+SOC single point with independent-particle optics (3 atoms, 600 k-points, 75,000-point k-mesh for the optics, 62 bands): 2.0 min on 16 vCPUs (AMD EPYC).", "r²SCAN single point with independent-particle optics (3 atoms, 600 k-points, 75,000-point k-mesh for the optics, 31 bands): 35 s on 16 vCPUs (AMD EPYC).", "r²SCAN single point with independent-particle optics (3 atoms, 864 k-points, 31 bands, k·p interpolation between the k-points): 15 s on 4 vCPUs (AMD EPYC).", "Together these used 46 vCPU-minutes."]}}